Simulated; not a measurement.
{"formula": "BaCoNiGe2", "space_group": "I-4m2", "property": "magnetic moments under pressure", "method": {"name": "r²SCAN, from cells of slightly less and more volume with the shape and atoms relaxed, at 0 K", "program": "dft", "known_error": "In our tests of r²SCAN on three strongly magnetic metals, the net moment's fall with pressure was within 12% of the measured one in two of them, but three times too small in YFe₂, and in 29 crystals whose d ln m/d ln V was 1 or more, another meta-GGA found no magnetic order in half, and typically differed by a factor of two in the rest."}, "notes": ["The remaining notes are on the crystal's structure and ground state.", "r²SCAN puts the magnetic metals Cr, Fe and Co too low in energy beside many of their compounds, so one that has been made can seem unstable, most of all where that element is among its competing phases.", "r²SCAN can give a metal moments that are too large, or that the real one lacks, and can choose the wrong order."], "values": {"log_moment_slope_with_log_volume": 1.04, "hydrostatic_bulk_modulus_GPa": 57.9}, "structure": {"cell": {"a": 4.138, "c": 11.841}, "sites": [["Ba", "2a", 0, 0, 0], ["Co", "2c", 0, 0.5, 0.25], ["Ni", "2d", 0, 0.5, 0.75], ["Ge", "4e", 0, 0, 0.3419]], "relaxed_in": "r²SCAN", "starting_structure": "a calculated one from the Alexandria database"}, "ground_state": {"method": "r²SCAN", "program": "dft", "energy_above_hull_meV_per_atom": 30, "magnetic_order": "antiferromagnetic"}, "notes_on_the_results": {"notes": ["With 2% less and more volume (steps of 0.02 in ln V), and the shape and atoms relaxed, in the same magnetic order, the pressure changes by +1.21 and −1.11 GPa, which is a bulk modulus of 57.9 GPa. Each 1% of volume changes a by 0.23% and c by 0.53%.", "The integral of the spin density's size, which is 0.36 μB per atom, changes by −2.20% when squeezed and by +1.97% when stretched, so d ln m/d ln V is 1.04."]}, "run_times": {"this_property": ["r²SCAN relaxation in a fixed cell, 8 runs (10 atoms, 432 k-points, spin-polarised): from 24 s (2 steps) to 2.5 min (3 steps) on 16 vCPUs (AMD EPYC), summing to 6.4 min."]}}